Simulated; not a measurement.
{"step": "AlH(iPr-amd)* → AlH* + iPr-amd*", "abbreviations": {"iPr-amd": "N,N'-diisopropylacetamidinate, C8H17N2"}, "face": "CoAl(110)", "about": "Part of a network of reactions for the thermal atomic layer deposition of CoAl on itself. The slab was cut from the crystal at rev-vdW-DF2's lattice (a = 2.839 Å), and is 6.2 Å thick, with its lowest 50% of atoms held and Al and Co outermost. It's the face that NiAl and RhAl have lowest in rev-vdW-DF2, and its surface energy is 5% above that of CoAl's own lowest, (210), at the middle of the film's range of chemical potentials. In rev-vdW-DF2's tests of this slab with Cl, CO and an adatom, a finer k-mesh than the energies' moved an energy of adsorption by up to 0.02 eV (0.8%), a wider cell (where the site was the same) by 0.006 eV (0.3%), and more held layers by 0.04 eV (1.9%), where the percentages are of those energies' mean size. The clean slab has no moment in rev-vdW-DF2, but r²SCAN+rVV10 has a magnetic state that is 41 meV an atom lower, which isn't used.", "method": "Plane-wave PAW DFT in our DFT code. rev-vdW-DF2 made the structures and vibrations, from starts that learned potentials proposed, and r²SCAN+rVV10, optB88-vdW and RPBE are single points on those structures. optB88-vdW is close kin to rev-vdW-DF2, so their agreement shows little, and RPBE has no dispersion, so it binds large fragments too weakly. A star marks what is adsorbed. Each fragment is alone in its cell on a clean face, where a film that grows is crowded and rough. Energies are electronic, with no zero-point energy unless they say so. The slab is Al56Co56, with its lowest 56 atoms held, in a cell of 1.60 nm² by 25 Å, with a dipole correction. Its k-mesh is 2×2 shifted for structures and 2×2 shifted for energies, which are extrapolated from a Gaussian smearing of 0.2 eV. Each energy had a search for lower electronic states. rev-vdW-DF2's also tested for a magnet, and the other methods have spin only where it found one. Wavenumbers are with the slab held still, so by the reduced mass the stretch of a bond to one of its atoms is too low, by up to about half where that atom is much the lighter. Reactants and products are each at their lowest found, and apart, from runs that aren't among those timed here. Atoms count as bonded within 1.22 times the sum of their covalent radii plus 0.1 Å, and hollows of different stacking aren't told apart.", "search": "The learned potential PET-MAD began 32 scans, and refined the lowest, which it also tried at 24 other places. Another learned potential climbed from 32 copies of the lowest tops. DFT tried 2 of the lowest paths, and a lower one may exist. Moves between sites and conformers are taken to be faster than the step. One calculator jumped between all these structures, which is the likely cause of any warning on its trajectory's energy.", "known_errors": ["Against 15 barriers of small molecules on Ru, Rh, Ir and NiAl, derived from measurements (three are those of functionals that match molecular beams, one of them RPBE), the mean absolute error was 0.41 eV (46% of the mean size) in rev-vdW-DF2, 0.50 (55%) in r²SCAN+rVV10, 0.35 (39%) in optB88-vdW and 0.16 (18%) in RPBE. On average rev-vdW-DF2 put the 7 from the gas 0.56 eV (77%) too low, the 5 splittings on the surface 0.29 eV (31%) too low and the 3 recombinations 0.28 eV (22%) too high. In rev-vdW-DF2, 29 differences between them of over 0.2 eV (0.87 on average) were 58% off, and 86% had the right sign. So rev-vdW-DF2 missed our pass mark (0.2 eV and 25%, with differences under 50% off and 85% right in sign). RPBE met it. Trends between faces are barely tested. No measured case had a halogen, a precursor or a large ligand, or was on Mo or a silicide.", "In all 26 whole reactions that were checked against tabulated enthalpies (of metal halides, carbonyls and RuO₄), all four methods put the way from the gaseous precursor to the film too far uphill, by a mean 1.6 to 1.9 eV a molecule (47% to 57% of the mean size). Their spread doesn't show this error, and how it's shared among the steps is unknown.", "A random 162 steps were searched again on PET-MAD alone, about three times as hard and from another seed. In rev-vdW-DF2 its top was over 0.1 eV lower (about 14% of a typical barrier) in 24, and that much higher in 11. Only 10 of the lower ones were converged saddles that lead to the products, and those were at most 0.5 eV lower.", "As a test of the program alone, VASP made r²SCAN+rVV10 single points on the same structures for 1099 steps of smaller fragments without spin. Its barriers differed from our DFT code's by a mean 0.004 eV (0.6% of their mean size), and by at most 0.03."], "outcome": "The top is a saddle that was converged on DFT's forces, with a negative curvature along its mode. DFT relaxations from its two sides gave the structures before and after it. Those could stop at 0.05 eV/Å, so either may be a shelf and no true minimum. It's the highest point of a path of several stages, not all of which DFT followed.", "top_above_the_reactants_eV": {"rev-vdW-DF2": 2.41, "r²SCAN+rVV10": 2.54, "optB88-vdW": 2.49, "RPBE": 3.37, "range": "0.96 eV, 36% of their mean size (0.13 eV without RPBE)"}, "reaction_energy_eV": {"rev-vdW-DF2": 1.1, "r²SCAN+rVV10": 1.15, "optB88-vdW": 1.18, "RPBE": 2.16, "range": "1.06 eV, 76% of their mean size (0.08 eV without RPBE)", "signs": "agree"}, "rates": {"about": "By transition-state theory, at kT/h over the highest in free energy of the top and the two sides, with no tunnelling, diffusion or count of equivalent paths. Where two fragments meet, a constant is per site, and is to be multiplied by both coverages. The adsorbate's atoms vibrate harmonically on a rigid slab, with imaginary modes and those under 50 cm⁻¹ raised to that, which understates the entropy of what is loosely bound.", "°C": [200, 300, 400], "forward": {"rev-vdW-DF2_zero_point_change_to_the_top_eV": -0.04, "rev-vdW-DF2_prefactor_over_the_top_at_300_°C_per_s": "2.3e+10", "log10_rate_constant_per_s": {"rev-vdW-DF2": [-14.8, -10.4, -7.4], "r²SCAN+rVV10": [-16.2, -11.6, -8.4], "optB88-vdW": [-15.7, -11.2, -8.0], "RPBE": [-25.0, -18.9, -14.6], "range": [10.2, 8.5, 7.2], "range_without_RPBE": [1.4, 1.2, 1.0]}}, "backward": {"rev-vdW-DF2_zero_point_change_to_the_top_eV": -0.01, "rev-vdW-DF2_prefactor_over_the_top_at_300_°C_per_s": "7.2e+12", "log10_rate_constant_per_s": {"rev-vdW-DF2": [-1.0, 1.4, 3.1], "r²SCAN+rVV10": [-1.8, 0.7, 2.5], "optB88-vdW": [-0.9, 1.5, 3.2], "RPBE": [0.1, 2.4, 3.9], "range": [1.9, 1.7, 1.4], "range_without_RPBE": [0.9, 0.8, 0.7]}}}, "in_rev-vdW-DF2": {"apart": {"AlH(iPr-amd)*": "Al to 2 Al and 2 Co; H to 1 Co", "AlH*": "Al to 2 Al and 2 Co", "iPr-amd*": "C to 1 Co; N to 1 Al and 1 Co (×2)"}, "along_the_path": {"before": {"eV_against_the_top_on_the_structures_mesh": -1.23, "parting_Al1–N7_Å": 1.88, "bonded": "Al to 2 Al and 2 Co; N to 1 Al; H to 1 Co"}, "top": {"eV_against_the_top_on_the_structures_mesh": 0.0, "parting_Al1–N7_Å": 2.83, "bonded": "Al to 2 Al and 2 Co; N to 1 Al (×2); H to 1 Co (×3)"}, "after": {"eV_against_the_top_on_the_structures_mesh": -0.62, "parting_Al1–N7_Å": 4.14, "bonded": "Al to 2 Al and 2 Co; N to 1 Co; H to 1 Co (×2); N to 1 Al"}}, "at_the_top": {"bonds_to_the_slab_Å": {"Al1–Co(s)": [2.28, 2.43], "Al1–Al(s)": [2.7, 2.78], "N7–Al(s)": [2.29], "H16–Co(s)": [1.72], "N18–Al(s)": [2.03], "H28–Co(s)": [1.82], "H29–Co(s)": [1.56]}, "own_bonds_Å": {"C2–C6": 1.52, "C6–N7": 1.37, "N7–C8": 1.49, "C8–C10": 1.53, "C8–C14": 1.51, "C14–H16": 1.15, "C6–N18": 1.32, "N18–C19": 1.48, "C19–C21": 1.53, "C19–C25": 1.52, "Al1–H29": 1.87}, "bader_charge_e": -0.29, "bader_charges_e": {"Al1": 1.03, "C2": 0.01, "C6": 0.97, "N7": -1.21, "C8": 0.34, "C10": 0.01, "C14": -0.01, "N18": -1.3, "C19": 0.34, "C21": 0.01, "C25": -0.01}, "work_function_eV": {"clean": 5.01, "with_it": 3.71}, "d_band_centre_of_the_bonded_atoms_when_clean_eV": -0.72, "largest_move_of_a_slab_atom_Å": 0.3, "wavenumbers_cm-1": "60i 67 73 87 107 128 134 148 164 169 182 185 195 197 244 252 266 280 332 353 365 414 440 462 472 487 502 560 571 616 758 794 838 841 861 877 911 925 942 984 993 1001 1056 1085 1124 1128 1153 1161 1250 1264 1270 1295 1308 1314 1343 1350 1354 1360 1382 1387 1418 1422 1430 1431 1437 1442 1462 1470 1479 1617 2416 2483 2904 2919 2923 2946 2962 2965 2976 2988 2999 3006 3016 3021 3022 3045 3114", "structure_Å": "Al1 0.00 0.00 1.76; C2 0.20 2.93 4.49; H3 0.79 2.06 4.81; H4 0.67 3.83 4.91; H5 -0.78 2.83 4.94; C6 0.18 2.98 2.96; N7 -0.95 2.62 2.27; C8 -2.20 2.74 3.06; H9 -2.09 2.15 3.99; C10 -2.50 4.20 3.43; H11 -3.41 4.27 4.05; H12 -2.66 4.78 2.51; H13 -1.67 4.67 3.97; C14 -3.39 2.11 2.39; H15 -4.28 2.18 3.03; H16 -3.74 2.76 1.51; H17 -3.23 1.05 2.17; N18 1.29 3.30 2.32; C19 2.52 3.50 3.12; H20 2.38 3.06 4.12; C21 2.82 4.98 3.33; H22 2.97 5.51 2.38; H23 1.98 5.48 3.84; H24 3.73 5.11 3.94; C25 3.70 2.71 2.56; H26 4.60 2.87 3.16; H27 3.49 1.63 2.52; H28 4.02 3.10 1.54; H29 1.60 0.91 1.43; Al(s) -1.07 1.86 0.11; Al(s) 1.30 -1.61 -0.10; Co(s) 1.28 0.90 -0.09; Co(s) -1.07 -0.71 -0.13; Co(s) -3.41 2.55 -0.17; Al(s) 1.29 3.40 0.29; Co(s) 3.61 2.58 -0.15"}}, "notes": ["Whatever has over nine atoms other than H is in a wider cell than the rest. Each energy is taken against its own cell's clean slab."], "run_times": ["a search for a fragment's poses with the learned potential PET-MAD (141 atoms): 1,623 s on 16 vCPUs (AMD EPYC).", "a search for a step's saddles with the learned potential PET-MAD (141 atoms): 3,733 s on 16 vCPUs (AMD EPYC).", "rev-vdW-DF2 search for a saddle and its ends in our DFT code, with the learned potential PET-MAD choosing the steps (141 atoms): 1,748 s on 16 vCPUs (AMD EPYC).", "rev-vdW-DF2 relaxation of a slab in our DFT code (112 atoms): 90 s on 16 vCPUs (AMD EPYC).", "rev-vdW-DF2 single point on a slab in our DFT code, with a search for lower electronic states, 3 runs (112 to 141 atoms): 39 to 1,144 s each on 16 vCPUs (AMD EPYC).", "r²SCAN+rVV10 single point on a slab in our DFT code, with a search for lower electronic states, 2 runs (112 to 141 atoms): 229 to 274 s each on 16 vCPUs (AMD EPYC).", "optB88-vdW single point on a slab in our DFT code, with a search for lower electronic states, 2 runs (112 to 141 atoms): 51 to 59 s each on 16 vCPUs (AMD EPYC, Intel Xeon).", "RPBE single point on a slab in our DFT code, with a search for lower electronic states, 2 runs (112 to 141 atoms): 37 to 40 s each on 16 vCPUs (AMD EPYC).", "searches for saddles and their ends with a learned potential, and not DFT (141 atoms): 49 s on one shared H100.", "rev-vdW-DF2 force constants of an adsorbate by finite differences in our DFT code, 5 runs (141 atoms): 997 to 2,619 s each on 16 vCPUs (AMD EPYC, Intel Xeon)."]}